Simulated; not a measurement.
{"formula": "Ca4MgTe5", "space_group": "R-3m", "property": "infrared spectrum", "method": {"name": "r²SCAN+rVV10, from the harmonic vibrations at Γ and the Born charges, with the response to a field in r²SCAN", "program": "dft", "known_error": "In our tests of r²SCAN on 200 measured infrared and Raman lines of 41 crystals, half of the frequencies were within 1.6% and nine in ten within 7%, soft ones worst, but no intensity was compared with a measurement."}, "notes": ["By symmetry, the optical modes are 4A1g + 4Eg, seen in Raman spectra alone; and 5A2u + 5Eu, seen in infrared spectra alone.", "Only a few kinds of bond are examined in naming a mode's motion, so it may also stretch others.", "The lines are at their harmonic, transverse frequencies. Stability away from Γ wasn't calculated. Intensities are areas, averaged over directions and for a mole of the formula as it's written. A relative one has the largest as 100, and is null where symmetry forbids the line. Brackets give the direction of the field that is absorbed. Only the main shares of the kinetic energy are given.", "The values leave out spin–orbit coupling.", "The remaining notes are on the crystal's structure and ground state.", "The gap in r²SCAN+rVV10 is typically 20 to 30% too narrow, by our tests.", "With spin–orbit coupling a gap in r²SCAN+rVV10 is usually too narrow, so it needn't be nearer the real one than the gap without."], "caution": "Some of these results are doubtful; see the notes after them.", "structure": {"cell": {"a": 4.426, "c": 54.367}, "sites": [["Ca", "6c", 0, 0, 0.2008], ["Ca", "6c", 0, 0, 0.3978], ["Mg", "3a", 0, 0, 0], ["Te", "3b", 0, 0, 0.5], ["Te", "6c", 0, 0, 0.0985], ["Te", "6c", 0, 0, 0.3036]], "relaxed_in": "r²SCAN+rVV10", "starting_structure": "a calculated one from the Alexandria database"}, "values": {"infrared_active_lines": 10, "strongest_line_cm-1": 166, "its_intensity_km_per_mol": 1222, "total_intensity_km_per_mol": 3112, "highest_polar_longitudinal_frequency_cm-1": 246, "lines": [{"frequency_cm-1": 45, "symmetry": "Eg", "relative_intensity": null, "raman_active": true, "kinetic_energy": "Te 81%, Ca 19%"}, {"frequency_cm-1": 49, "symmetry": "Eu (⊥ c)", "relative_intensity": 0, "raman_active": false, "kinetic_energy": "Te 82%"}, {"frequency_cm-1": 69, "symmetry": "A2u (∥ c)", "relative_intensity": 0, "raman_active": false, "kinetic_energy": "Te 86%"}, {"frequency_cm-1": 71, "symmetry": "A1g", "relative_intensity": null, "raman_active": true, "kinetic_energy": "Te 83%, Ca 17%"}, {"frequency_cm-1": 78, "symmetry": "Eg", "relative_intensity": null, "raman_active": true, "kinetic_energy": "Te 95%"}, {"frequency_cm-1": 85, "symmetry": "Eu (⊥ c)", "relative_intensity": 0, "raman_active": false, "kinetic_energy": "Te 94%"}, {"frequency_cm-1": 113, "symmetry": "A2u (∥ c)", "relative_intensity": 0, "raman_active": false, "kinetic_energy": "Te 97%"}, {"frequency_cm-1": 115, "symmetry": "A1g", "relative_intensity": null, "raman_active": true, "kinetic_energy": "Te 97%"}, {"frequency_cm-1": 141, "symmetry": "Eu (⊥ c)", "relative_intensity": 32, "raman_active": false, "kinetic_energy": "Mg 83%", "motion": "stretches Mg–Te"}, {"frequency_cm-1": 149, "symmetry": "Eg", "relative_intensity": null, "raman_active": true, "kinetic_energy": "Ca 95%", "motion": "stretches Ca–Te"}, {"frequency_cm-1": 154, "symmetry": "Eu (⊥ c)", "relative_intensity": 40, "raman_active": false, "kinetic_energy": "Ca 78%, Te 16%", "motion": "stretches Ca–Te"}, {"frequency_cm-1": 160, "symmetry": "Eg", "relative_intensity": null, "raman_active": true, "kinetic_energy": "Ca 80%, Te 20%", "motion": "stretches Ca–Te"}, {"frequency_cm-1": 163, "symmetry": "A2u (∥ c)", "relative_intensity": 82, "raman_active": false, "kinetic_energy": "Ca 63%, Te 23%", "motion": "stretches Ca–Te"}, {"frequency_cm-1": 166, "symmetry": "Eu (⊥ c)", "relative_intensity": 100, "raman_active": false, "kinetic_energy": "Ca 77%, Te 23%", "motion": "stretches Ca–Te"}, {"frequency_cm-1": 227, "symmetry": "A1g", "relative_intensity": null, "raman_active": true, "kinetic_energy": "Ca 87%", "motion": "stretches Ca–Te"}, {"frequency_cm-1": 229, "symmetry": "A2u (∥ c)", "relative_intensity": 0, "raman_active": false, "kinetic_energy": "Ca 88%", "motion": "stretches Ca–Te"}, {"frequency_cm-1": 232, "symmetry": "A1g", "relative_intensity": null, "raman_active": true, "kinetic_energy": "Ca 93%", "motion": "stretches Ca–Te"}, {"frequency_cm-1": 245, "symmetry": "A2u (∥ c)", "relative_intensity": 0, "raman_active": false, "kinetic_energy": "Mg 78%, Ca 17%", "motion": "stretches Mg–Te"}]}, "ground_state": {"method": "r²SCAN+rVV10", "program": "dft", "energy_above_hull_meV_per_atom": 18, "magnetic_order": "none"}, "notes_on_the_results": {"notes": ["The second strongest line, at 163 cm⁻¹, is 82% as strong as the strongest, so a small error could make them change places.", "The Born charges, as means over directions and each element's atoms, are 2.38 for Ca, 2.54 for Mg and −2.41 for Te."]}, "run_times": {"this_property": ["r²SCAN+rVV10 finite-difference Γ-point phonons with their ground state (10 atoms, 64 k-points): 39 s on 16 vCPUs (AMD EPYC).", "r²SCAN DFPT permittivity and Born charges with their ground state (10 atoms, 64 k-points, further k-points of its own for the field's response): 26 s on 16 vCPUs (AMD EPYC).", "Together these used 17 vCPU-minutes."]}}